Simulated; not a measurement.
{"formula": "HfZnGaAl", "space_group": "Pmmm", "property": "relaxed structure and formation energy", "method": {"name": "r²SCAN", "program": "dft", "known_error": "On alloys and other crystals with few anions or none in our tests, it missed measured formation enthalpies by 0.05 eV per atom and volumes by 1.5% on average. Its competing phases and elements may have used one too. Put on one zero, their energies agreed within 0.13 meV per atom in nine of ten, but about one magnetic run in fifty ended in another state."}, "notes": ["A learned potential took the relaxation's first steps, and DFT finished it. No distortion of lower symmetry was looked for, except any that an order of spins or orbitals brings, so the crystal may be unstable against one.", "The values with spin–orbit coupling rest on a further run, with no atom moved. All the others leave it out.", "The hull is built from a list of measured and predicted phases of these elements, in the same method. Most of those were relaxed by a learned potential and then loosely by DFT, which in a few left the potential's cell as it was.", "In our tests the cohesive energies of 22 transition metals missed by 0.4 eV per atom on average, and a compound carries its elements' errors in proportion.", "The states at the Fermi level are averaged over about 0.1 eV.", "Our list of phases has no other structure of this formula, so none was compared."], "values": {"formation_energy_eV_per_atom": -0.426, "energy_above_hull_meV_per_atom": 2, "cohesive_energy_eV_per_atom": 3.99, "band_gap_eV": 0.0, "states_at_fermi_level_per_eV_per_atom": 0.22, "unenhanced_sommerfeld_coefficient_mJ_per_K2_per_mol_of_atoms": 0.53, "density_g_per_cm3": 8.73, "volume_Å3_per_atom": 16.19, "magnetic_order": "none", "formation_energy_with_spin_orbit_eV_per_atom": -0.424, "band_gap_with_spin_orbit_eV": 0.0, "states_at_fermi_level_with_spin_orbit_per_eV_per_atom": 0.23, "dimensions_of_bonding": 3, "is_polar": false, "nearest_neighbours_Å": {"Hf–Ga": 2.83, "Zn–Al": 2.83}, "neighbours": {"Hf": "4 Ga at 2.83 Å, 4 Al at 2.84 Å and 4 Zn at 2.85 Å [cuboctahedron]", "Zn": "4 Al at 2.83 Å, 4 Ga at 2.84 Å and 4 Hf at 2.85 Å [cuboctahedron]", "Ga": "4 Hf at 2.83 Å, 4 Zn at 2.84 Å and 4 Al at 2.85 Å [cuboctahedron]", "Al": "4 Zn at 2.83 Å, 4 Hf at 2.84 Å and 4 Ga at 2.85 Å [cuboctahedron]"}, "shortest_distances_of_other_pairs_Å": {"Hf–Hf": 3.99, "Zn–Zn": 3.99, "Ga–Ga": 3.99, "Al–Al": 3.99}, "lowest_mixture_of_other_formulas": [{"formula": "Hf2Zn3Ga3", "space_group": "Pmmm", "share_of_atoms": 0.5, "formation_energy_eV_per_atom": -0.419, "structure_is_by_analogy": true}, {"formula": "HfGaAl2", "space_group": "I4/mmm", "share_of_atoms": 0.25, "formation_energy_eV_per_atom": -0.451, "structure_is_from": "Alexandria"}, {"formula": "HfZnAl2", "space_group": "P4/mmm", "share_of_atoms": 0.25, "formation_energy_eV_per_atom": -0.424, "structure_is_from": "the Materials Project"}], "energy_above_that_mixture_meV_per_atom": 2}, "structure": {"cell": {"a": 3.989, "b": 4.009, "c": 4.05}, "sites": [["Hf", "1a", 0, 0, 0], ["Zn", "1g", 0, 0.5, 0.5], ["Ga", "1f", 0.5, 0.5, 0], ["Al", "1d", 0.5, 0, 0.5]], "relaxed_in": "r²SCAN", "before_relaxation": {"source": "a calculated one from the Alexandria database", "space_group": "Pmmm", "cell": {"a": 3.997, "b": 4.055, "c": 4.104}, "sites": [["Hf", "1a", 0, 0, 0], ["Zn", "1g", 0, 0.5, 0.5], ["Ga", "1f", 0.5, 0.5, 0], ["Al", "1d", 0.5, 0, 0.5]]}}, "notes_on_the_results": {"notes": ["The formation energy is relative to hcp Hf, hcp Zn, α-Ga and fcc Al.", "The relaxed crystal is itself among the listed phases, one from Alexandria.", "No lower state came from starting with parallel spins."]}, "run_times": {"relaxation_and_ground_state": ["The learned potential PET-MAD, first guess at the structure, which DFT may not use (4 atoms): 13 s on 4 vCPUs (AMD EPYC).", "r²SCAN single point, 4 runs (4 atoms): from 9 s (490 k-points, light settings) to 15 s (490 k-points, spin-polarised, light settings) on 4 vCPUs (AMD EPYC), summing to 44 s.", "r²SCAN relaxation (4 atoms, 588 k-points, 4 steps): 15 s on 4 vCPUs (AMD EPYC).", "r²SCAN relaxation (4 atoms, 3,168 k-points, 6 steps): 18 s on 16 vCPUs (AMD EPYC).", "r²SCAN single point with band energies (4 atoms, 686 k-points, bands at 530 k-points): 15 s on 4 vCPUs (AMD EPYC).", "r²SCAN single point with density of states (4 atoms, 2,000 k-points): 16 s on 4 vCPUs (AMD EPYC).", "r²SCAN+SOC single point with density of states (4 atoms, 2,000 k-points): 19 s on 16 vCPUs (AMD EPYC).", "Together these used 17 vCPU-minutes."]}}